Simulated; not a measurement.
{"film": "amorphous SiO₂ with one OH group to six Si", "gas": "HF", "method": "Plane-wave PAW DFT in VASP 6.6.1, at Γ, in fixed periodic cells with one neutral molecule or atom of the gas. The learned potential PET-MAD-S 1.6, with D3, proposed the sites and paths, and chose the optimiser's steps. Any structure here was then relaxed on r²SCAN+rVV10's own forces, with a cutoff of 400 eV and VASP's standard PAW datasets for most non-metals. Those settings also gave the vibrations, and leave multiple bonds such as N₂'s about 1% too long. Energies are single points at those structures, with more accurate datasets and a cutoff of 600 eV, in r²SCAN+rVV10, rev-vdW-DF2, PBE0-D3(BJ) and r²SCAN. The last lacks long-range dispersion, and any of them may prefer another site or path than the first's. Spin is assumed to be absent. Energies have no zero-point or thermal term, unless they say so.", "cells": "The film is modelled by 5 periodic cells, with no surface, which were chosen from 12 for a low energy and a wide gap. Each was built from chosen groups, with no dangling bond, by Wooten, Winer and Weaire's bond switching on our own rough springs, at a chosen 2.15 g/cm³, so its chemistry is assumed, and a deposited film has more defects. The learned potential PET-MAD-S 1.6 then relaxed each, with or without a brief anneal, and kept whichever of 60 or more local disturbances lowered it, and r²SCAN+rVV10 relaxed it to zero stress. This case tried 5 of them, with their atoms relaxed again in VASP.", "check_against_measurements": "This case has no verdict of its own. r²SCAN+rVV10's medians, with zero-point energy, were compared with measurements by marks that were set beforehand. For He, Ne, H₂, O₂, Ar and N₂ in plain, melt-quenched amorphous SiO₂ they're 0.07 eV from silica glass's heats of solution on average, and five bind too strongly. That passes the mark of 0.1 eV, but is 64% of their mean size, so it shows little more than that they're small. SiO₂ of ordinary density that was built by bond switching does the same.", "known_errors": "These are in r²SCAN+rVV10, with percentages of the values' mean size. A case's cells scatter by 0.12 eV (33%) on average, as a standard deviation, so a median of five is itself rough. In cells of 22 films, nearly all of light elements, eight k-points, relaxing at the final settings, or single points in a second code (our DFT code) each moved the value by at most 0.006 eV (under 2%) on average, as did eight copies of the cell with one molecule, in the learned potential. A harder search from another seed found a site more than 0.05 eV lower in 1 of 30 cells, by 0.38 eV (57% of that one).", "film_alone": {"atoms_in_a_cell": {"Si": 36, "O": 75, "H": 6}, "density_g_per_cm3": 2.19, "median_gap_at_Γ_eV": {"r²SCAN+rVV10": 6.13, "rev-vdW-DF2": 5.36, "PBE0-D3(BJ)": 8.2, "r²SCAN": 6.26}}, "definitions": "A cell's energy of solution is that of moving one molecule or atom from the vacuum to the lowest site found in that cell, and is negative where it binds. The gas has to stay whole, with no new covalent bond, though it may bind to a metal's ion, and H₂O, NH₃, HF and H₂ to any cation. The potential relaxed it from dozens of starts in each cell, and r²SCAN+rVV10 from the lowest few of those. A real film also has rare sites that cells so small lack, which could hold the first of a gas more tightly. The gas's vibrations are harmonic, with the film held. One whose force constant is negative or under 0.05 eV/Å² is listed as soft, and is raised to that wherever it's used. The film's strain energy is that of its atoms as they stand, with the gas taken away, minus the relaxed film's. Two of the film's atoms count as bonded up to 0.33 Å beyond their covalent radii's sum, but not a metal to a metal, Si or Ge, nor two cations that only share an edge. A bond is listed as broken or made only if their distance also changes by more than 0.5 Å.", "cells_with_a_value": 5, "free_gas_in_r²SCAN+rVV10": {"bonds_Å": [0.929], "wavenumbers_per_cm": [4100]}, "median_energy_of_solution_eV": {"r²SCAN+rVV10": -0.73, "rev-vdW-DF2": -0.61, "PBE0-D3(BJ)": -0.61, "r²SCAN": -0.59}, "methods_with_dispersion_agree": {"on_the_sign": true, "spread_eV": 0.12, "as_a_percent_of_r²SCAN+rVV10's": 16}, "r²SCAN+rVV10's_median_with_the_gas's_zero-point_energy_eV": -0.64, "by_cell": {"cell 1": {"energy_above_the_free_gas_eV": {"r²SCAN+rVV10": -0.56, "rev-vdW-DF2": -0.48, "PBE0-D3(BJ)": -0.47, "r²SCAN": -0.43}, "r²SCAN+rVV10": {"zero-point_energy_above_the_free_gas's_eV": 0.07, "gas's_wavenumbers_per_cm": [90, 130, 160, 540, 730, 3630], "gas's_bonds_Å": [0.95], "nearest_contacts_Å": "H···O 1.81, F···H 1.87, H···O 2.63, H···Si 2.70, F···O 2.84, H···O 3.05", "gas's_Bader_charge": -0.02, "from_its_centre_to_the_untouched_film's_nearest_atom_Å": 2.51, "film's_largest_move_Å": "H 0.91", "film's_strain_energy_eV": 0.11, "film's_bonds_changed": "none", "gas's_atoms_from_its_centre_Å": "F 0.00 -0.05 0.00; H -0.08 0.89 -0.09", "film's_atoms_within_4_Å_of_that_centre": "H -0.77 -1.18 -1.27; O -0.22 2.64 -0.55; O -1.14 -1.89 -1.83; O 0.30 1.16 -2.68; O -2.92 0.45 -1.09; O -2.83 -0.40 1.37; O -0.86 -1.43 2.84; Si -0.38 2.55 -2.20; O 3.28 -0.76 0.83; O 2.17 -2.68 -0.49; O 1.73 -1.46 2.91; Si -3.80 -0.16 0.10; Si -2.45 -1.27 2.68; Si -1.41 -3.37 -1.26; Si 3.46 -1.69 -0.47; Si -0.28 3.92 0.48; O 3.45 -0.78 -1.80; O -2.17 -3.34 0.17"}}, "cell 2": {"energy_above_the_free_gas_eV": {"r²SCAN+rVV10": -0.73, "rev-vdW-DF2": -0.64, "PBE0-D3(BJ)": -0.61, "r²SCAN": -0.59}, "r²SCAN+rVV10": {"zero-point_energy_above_the_free_gas's_eV": 0.08, "gas's_wavenumbers_per_cm": [100, 190, 240, 820, 950, 3130], "gas's_bonds_Å": [0.973], "nearest_contacts_Å": "H···O 1.55, F···H 1.75, H···H 2.05, F···O 2.66, H···O 2.67, H···Si 2.85", "gas's_Bader_charge": -0.04, "from_its_centre_to_the_untouched_film's_nearest_atom_Å": 1.65, "film's_largest_move_Å": "H 0.83", "film's_strain_energy_eV": 0.13, "film's_bonds_changed": "none", "gas's_atoms_from_its_centre_Å": "F -0.05 0.00 0.00; H 0.92 -0.06 0.08", "film's_atoms_within_4_Å_of_that_centre": "H -0.40 -0.83 -1.50; O 2.42 -0.46 0.20; O -0.36 -1.57 -2.13; O 0.96 2.57 0.53; H 2.44 -1.19 0.86; O -1.86 -0.31 2.25; O -2.65 -1.79 0.18; O 0.88 -3.07 -0.28; Si -2.06 -1.80 1.69; O -0.66 -2.62 1.79; O -0.86 2.09 2.48; Si -0.14 -3.05 -1.54; Si -0.24 3.16 1.46; Si 0.71 -3.29 1.30; O 2.99 0.65 -2.08; Si 3.58 -0.31 -0.92; O 2.00 -2.53 1.99; Si -2.01 1.08 3.02; O -1.41 3.68 0.47"}}, "cell 3": {"energy_above_the_free_gas_eV": {"r²SCAN+rVV10": -0.77, "rev-vdW-DF2": -0.72, "PBE0-D3(BJ)": -0.69, "r²SCAN": -0.64}, "r²SCAN+rVV10": {"zero-point_energy_above_the_free_gas's_eV": 0.08, "gas's_wavenumbers_per_cm": [80, 170, 240, 800, 990, 3090], "gas's_bonds_Å": [0.975], "nearest_contacts_Å": "H···O 1.56, F···H 1.73, H···H 2.20, H···Si 2.66, F···O 2.68, H···O 2.74", "gas's_Bader_charge": -0.04, "from_its_centre_to_the_untouched_film's_nearest_atom_Å": 2.38, "film's_largest_move_Å": "H 1.02", "film's_strain_energy_eV": 0.12, "film's_bonds_changed": "none", "gas's_atoms_from_its_centre_Å": "F -0.03 0.01 -0.04; H 0.56 -0.19 0.71", "film's_atoms_within_4_Å_of_that_centre": "H -1.31 -1.15 -0.14; O 1.65 -0.47 1.79; O -1.98 -1.82 0.09; H 1.76 -1.38 2.12; O 2.68 1.54 0.54; O 2.28 -1.75 -1.31; O -1.45 -1.11 2.61; O -0.21 3.27 -0.30; Si 3.09 0.25 1.42; Si -2.08 -2.26 1.63; O 1.87 2.62 -1.77; O 0.15 -3.17 -1.96; O -3.46 1.33 -0.50; O -1.41 -1.46 -3.15; Si 3.08 1.88 -1.01; O -2.17 2.89 1.32; O 3.50 0.51 -1.78; Si 3.68 -0.97 -1.13; Si 0.55 3.56 -1.68"}}, "cell 4": {"energy_above_the_free_gas_eV": {"r²SCAN+rVV10": -0.74, "rev-vdW-DF2": -0.61, "PBE0-D3(BJ)": -0.61, "r²SCAN": -0.59}, "r²SCAN+rVV10": {"zero-point_energy_above_the_free_gas's_eV": 0.08, "gas's_wavenumbers_per_cm": [130, 170, 230, 790, 920, 3190], "gas's_bonds_Å": [0.97], "nearest_contacts_Å": "H···O 1.59, F···H 1.86, H···H 2.30, H···O 2.58, H···Si 2.66, F···O 2.71", "gas's_Bader_charge": -0.03, "from_its_centre_to_the_untouched_film's_nearest_atom_Å": 2.06, "film's_largest_move_Å": "H 0.36", "film's_strain_energy_eV": 0.15, "film's_bonds_changed": "none", "gas's_atoms_from_its_centre_Å": "F -0.01 0.04 0.03; H 0.24 -0.72 -0.52", "film's_atoms_within_4_Å_of_that_centre": "H 0.29 -0.03 1.86; O 0.87 -1.95 -1.31; O -2.40 -1.26 -0.06; O -1.98 0.53 1.83; O 0.74 -0.13 2.72; Si -2.84 0.18 0.50; O 2.77 -0.85 -0.04; O 2.10 2.04 -0.50; O -2.78 1.31 -0.66; O 0.28 2.13 -2.32; H 0.37 -2.55 -1.91; Si 2.44 -2.16 -0.90; O 3.03 1.04 1.75; Si 2.63 2.41 0.97; Si 1.69 2.74 -1.88; Si 3.67 -0.34 1.19; O 1.47 3.26 1.69"}}, "cell 5": {"energy_above_the_free_gas_eV": {"r²SCAN+rVV10": -0.68, "rev-vdW-DF2": -0.55, "PBE0-D3(BJ)": -0.55, "r²SCAN": -0.53}, "r²SCAN+rVV10": {"zero-point_energy_above_the_free_gas's_eV": 0.08, "gas's_wavenumbers_per_cm": [100, 120, 240, 760, 870, 3270], "gas's_bonds_Å": [0.965], "nearest_contacts_Å": "H···O 1.59, H···H 2.09, F···H 2.45, H···O 2.75, F···O 2.83, F···O 2.86", "gas's_Bader_charge": -0.05, "from_its_centre_to_the_untouched_film's_nearest_atom_Å": 2.55, "film's_largest_move_Å": "H 0.25", "film's_strain_energy_eV": 0.12, "film's_bonds_changed": "none", "gas's_atoms_from_its_centre_Å": "F 0.05 0.00 0.01; H -0.88 0.00 -0.24", "film's_atoms_within_4_Å_of_that_centre": "H 1.45 -1.13 1.68; O -2.39 -0.15 -0.71; O 1.95 -1.92 -0.82; O -1.33 -1.83 1.77; O 1.68 2.35 -0.14; H -2.44 -0.97 -1.23; O 2.86 0.14 0.60; O 1.21 1.27 2.34; Si 2.27 1.55 1.14; O 1.28 -2.02 2.03; Si 3.00 -0.72 -0.79; Si -0.06 -2.81 1.62; O 2.72 0.25 -2.05; O 0.04 -3.41 0.09; Si -3.72 0.19 0.21; Si 1.48 -3.45 -0.68; O -1.81 3.18 1.12; H -1.63 2.86 2.01; O -3.49 -0.41 1.71; O -0.08 2.27 -3.29"}}}, "run_times": ["r²SCAN+rVV10 relaxation and vibrations of the free gas, in VASP (2 atoms): 341 s on 16 vCPUs (Intel Xeon).", "single points in r²SCAN+rVV10, then rev-vdW-DF2, then r²SCAN, then PBE0-D3(BJ), in VASP, 16 runs (2 to 119 atoms): 238 to 2,198 s each on 16 vCPUs (AMD EPYC, Intel Xeon).", "r²SCAN+rVV10 relaxation of the film alone, in VASP, 9 runs (117 atoms): 204 to 674 s each on 16 vCPUs (AMD EPYC, Intel Xeon).", "the search for sites and paths with the learned potential PET-MAD-S 1.6, 5 runs (119 atoms): 6,311 to 10,403 s each on 16 vCPUs (AMD EPYC, Intel Xeon).", "r²SCAN+rVV10 relaxation of the gas at a site, in VASP, 20 runs (119 atoms): 193 to 579 s each on 16 vCPUs (AMD EPYC, Intel Xeon).", "r²SCAN+rVV10 search for the saddle at a top, in VASP, 56 runs (119 atoms): 386 to 5,111 s each on 16 vCPUs (AMD EPYC, Intel Xeon).", "r²SCAN+rVV10 relaxations from both sides of the highest top, in VASP, 5 runs (119 atoms): 1,028 to 1,808 s each on 16 vCPUs (AMD EPYC).", "single points in r²SCAN+rVV10, in VASP, 10 runs (117 atoms): 239 to 446 s each on 16 vCPUs (AMD EPYC, Intel Xeon).", "r²SCAN+rVV10 vibrations of the gas in the held film, in VASP, 10 runs (119 atoms): 668 to 1,121 s each on 16 vCPUs (AMD EPYC)."]}